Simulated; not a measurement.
{"formula": "HfCuGaGe", "space_group": "P4/nmm", "property": "Bader charges", "method": {"name": "r²SCAN, with Bader's analysis of the density", "program": "our DFT code", "known_error": "In our tests on over 100 crystals, our DFT code's and VASP's mean charges of an element differed by 0.01 e in the median, and by about 0.3 e at most, in perchlorates, where our DFT code's match a calculation with all the electrons."}, "notes": ["A Bader charge is not an oxidation state: in a salt it's usually smaller, and in an alloy it also counts how the atoms share the space.", "Our own script averages the atoms' charges, and gives any maximum of the density on a bond between two like atoms of a non-metal or metalloid to those atoms.", "Electrons between the atoms, as in an electride, count as an atom's unless the density has a maximum there.", "The values leave out spin–orbit coupling."], "values": {"mean_charges_e": {"Hf": 1.49, "Cu": -0.23, "Ga": -0.41, "Ge": -0.86}, "mean_basin_volumes_Å3": {"Hf": 14.3, "Cu": 12.9, "Ga": 18.5, "Ge": 18.9}}, "structure": {"origin_choice": 2, "cell": {"a": 3.798, "c": 8.95}, "sites": [["Hf", "2c", 0.25, 0.25, 0.2483], ["Cu", "2a", 0.75, 0.25, 0], ["Ga", "2b", 0.75, 0.25, 0.5], ["Ge", "2c", 0.25, 0.25, 0.8127]], "relaxed_in": "r²SCAN", "starting_structure": "a calculated one from the Alexandria database"}, "ground_state": {"method": "r²SCAN", "program": "our DFT code", "energy_above_hull_meV_per_atom": 57, "magnetic_order": "none"}, "run_times": {"this_property": ["Our DFT code, r²SCAN single point with Bader charges (8 atoms, 648 k-points): 30 s on 4 vCPUs (AMD EPYC)."]}}